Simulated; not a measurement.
{"formula": "BaWO4", "space_group": "I4_1/a", "property": "core-level shift in X-ray photoemission", "of": {"line": "O 1s", "reference": "IrO₂, in space group 136"}, "method": {"name": "r²SCAN without spin–orbit coupling, with a core electron taken out of one atom in a supercell of 72 atoms, and the valence electrons relaxed (ΔSCF). Our own script subtracts the reference crystal's result", "program": "VASP 6.6.1, with our DFT code and pydefect 0.10.1 for a charged supercell's images", "known_error": "In our tests on 16 lines of oxides with a gap, 11 shifts were 0.4 to 1.5 eV above the measured ones, by 1.1 on average, and the others, which were Ti's and those of the narrow-gap Bi₂O₂Se, were up to 0.8 below them."}, "notes": ["The hole leaves the supercell charged. The screening part includes a correction of +0.59 eV for its periodic images, with the electrons' permittivity of 3.3 that our DFT code gives in r²SCAN.", "Counted from the valence band's top, as the known error's measurements of such crystals are too, a shift tells as much of that top as of the atom's charge. Counted from the Fermi level, as most spectra are, the line would lie higher by up to that top's real distance from the conduction band. The top is r²SCAN's, whose error differs between kinds of state, so a small shift between two crystals with unlike tops may be the functional's.", "A positive shift is a higher binding energy than the reference's. The initial-state part is from the level's depth in the ground state, and the screening part is positive where the hole is screened less well than in the reference. Satellites, vibrations and surfaces are left out.", "The level's depth is from the crystal's own cell, and the screening part from two runs of the supercell with the same settings, with the hole and without. There the hole's atom is a species of its own, and the others may have softer PAW files.", "The reference was calculated at its measured structure.", "The remaining notes are on the crystal's structure and ground state.", "In a wide-gap oxide of Ti, V, Nb, Ta, Mo or W, the gap in r²SCAN is typically 0 to 15% below the measured edge of absorption, by our tests."], "structure": {"origin_choice": 2, "cell": {"a": 5.644, "c": 12.683}, "sites": [["Ba", "4a", 0, 0.25, 0.125], ["W", "4b", 0, 0.25, 0.625], ["O", "16f", 0.125, 0.0197, 0.7036]], "relaxed_in": "r²SCAN", "starting_structure": "a calculated one from the Materials Project"}, "values": {"binding_energy_from_the_valence_band_top_eV": 527.94, "binding_energy_shift_eV": -2.06, "initial_state_part_eV": -3.74, "screening_part_eV": 1.68, "counted_from": "the valence band's top", "reference_counted_from": "the Fermi level"}, "ground_state": {"method": "r²SCAN", "program": "our DFT code", "energy_above_hull_meV_per_atom": 0, "magnetic_order": "none"}, "notes_on_the_results": {"notes": ["The remaining notes are on the crystal's structure and ground state.", "The crystal's relaxation began in space group C2/c with 12 atoms in the primitive cell, and ended within 0.03 Å of the higher symmetry of space group I4_1/a."]}, "run_times": {"this_property": ["Our DFT code, r²SCAN DFPT permittivity and Born charges with their ground state (12 atoms, 45 k-points, 45-point k-mesh for the density and further k-points of its own for the field's response): 12 s on 16 vCPUs (AMD EPYC).", "pydefect, image-charge correction: 3 s on 4 vCPUs (AMD EPYC).", "Its runs, timed or not, include those on its reference."]}}